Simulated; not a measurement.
{"formula": "Sr2ZnSbAs", "space_group": "Cmc2_1", "property": "Raman spectrum", "method": {"name": "harmonic modes at Γ, from force constants by displacements in r²SCAN+rVV10, and Born charges and Raman tensors by perturbation theory in r²SCAN, with Placzek's formula for a powder's areas at 532 nm and 300 K, off resonance", "program": "The DFT code, with our own scripts for the modes, their symmetries and their areas", "known_error": "In our tests on 40 insulators, half of 110 measured Raman lines were met within 1.4%, and nine in ten within 7%."}, "notes": ["Strongest means of largest area. Widths aren't calculated, and a narrow line may stand taller.", "Only a few kinds of bond are examined in naming a mode's motion, so it may also stretch others.", "Stability away from Γ wasn't calculated.", "The values leave out spin–orbit coupling."], "caution": "Some of these results are doubtful; see the notes after them.", "structure": {"cell": {"a": 4.46, "b": 16.571, "c": 7.904}, "sites": [["Sr", "4a", 0, 0.0339, 0], ["Sr", "4a", 0, 0.2193, 0.3568], ["Zn", "4a", 0, 0.409, 0.1536], ["Sb", "4a", 0, 0.429, 0.7935], ["As", "4a", 0, 0.1625, 0.728]], "relaxed_in": "r²SCAN+rVV10", "starting_structure": "a calculated one from the Open Quantum Materials Database"}, "values": {"lines_allowed_by_symmetry": 27, "strongest_line_cm-1": null, "strongest_line_percent_of_area": null, "strongest_line_efficiency_1e-9_per_cm_per_sr": null, "total_efficiency_1e-9_per_cm_per_sr": null, "lines": [{"frequency_cm-1": 54, "symmetry": "A1", "area_percent_of_strongest": null, "kinetic_energy_and_motion": "Sr 46%, Sb 40%"}, {"frequency_cm-1": 71, "symmetry": "A2", "area_percent_of_strongest": null, "kinetic_energy_and_motion": "Sr 44%, As 31%, Zn 16%"}, {"frequency_cm-1": 74, "symmetry": "B2", "area_percent_of_strongest": null, "kinetic_energy_and_motion": "Sr 33%, Zn 32%, Sb 18%"}, {"frequency_cm-1": 75, "symmetry": "A1", "area_percent_of_strongest": null, "kinetic_energy_and_motion": "Zn 49%, Sr 26%, As 17%"}, {"frequency_cm-1": 86, "symmetry": "A1", "area_percent_of_strongest": null, "kinetic_energy_and_motion": "Sr 48%, Zn 38%"}, {"frequency_cm-1": 89, "symmetry": "B1", "area_percent_of_strongest": null, "kinetic_energy_and_motion": "Sr 66%, Sb 20%"}, {"frequency_cm-1": 93, "symmetry": "B2", "area_percent_of_strongest": null, "kinetic_energy_and_motion": "Zn 46%, Sr 41%"}, {"frequency_cm-1": 96, "symmetry": "A2", "area_percent_of_strongest": null, "kinetic_energy_and_motion": "Zn 38%, Sr 34%, Sb 18%"}, {"frequency_cm-1": 98, "symmetry": "A1", "area_percent_of_strongest": null, "kinetic_energy_and_motion": "Sr 68%, Zn 20%"}, {"frequency_cm-1": 103, "symmetry": "B1", "area_percent_of_strongest": null, "kinetic_energy_and_motion": "Zn 46%, Sr 26%"}, {"frequency_cm-1": 110, "symmetry": "B2", "area_percent_of_strongest": null, "kinetic_energy_and_motion": "Sr 35%, Zn 24%, As 22%"}, {"frequency_cm-1": 120, "symmetry": "B2", "area_percent_of_strongest": null, "kinetic_energy_and_motion": "Sb 51%, Sr 48%"}, {"frequency_cm-1": 121, "symmetry": "A2", "area_percent_of_strongest": null, "kinetic_energy_and_motion": "Sb 68%, Sr 28%"}, {"frequency_cm-1": 123, "symmetry": "A1", "area_percent_of_strongest": null, "kinetic_energy_and_motion": "Sb 57%, As 18%"}, {"frequency_cm-1": 125, "symmetry": "A2", "area_percent_of_strongest": null, "kinetic_energy_and_motion": "Sr 84%"}, {"frequency_cm-1": 131, "symmetry": "B2", "area_percent_of_strongest": null, "kinetic_energy_and_motion": "Sb 64%, As 16%"}, {"frequency_cm-1": 133, "symmetry": "A1", "area_percent_of_strongest": null, "kinetic_energy_and_motion": "Sr 60%"}, {"frequency_cm-1": 145, "symmetry": "B2", "area_percent_of_strongest": null, "kinetic_energy_and_motion": "Sr 72%, As 24%"}, {"frequency_cm-1": 148, "symmetry": "A1", "area_percent_of_strongest": null, "kinetic_energy_and_motion": "Sr 56%, Sb 35%"}, {"frequency_cm-1": 153, "symmetry": "B1", "area_percent_of_strongest": null, "kinetic_energy_and_motion": "Sr 55%, Sb 37%"}, {"frequency_cm-1": 161, "symmetry": "A1", "area_percent_of_strongest": null, "kinetic_energy_and_motion": "As 62%, Zn 21%, Sr 16%"}, {"frequency_cm-1": 161, "symmetry": "B2", "area_percent_of_strongest": null, "kinetic_energy_and_motion": "Zn 48%, Sr 29%, As 19%"}, {"frequency_cm-1": 165, "symmetry": "A2", "area_percent_of_strongest": null, "kinetic_energy_and_motion": "As 51%, Zn 39%; stretches Zn–As"}, {"frequency_cm-1": 166, "symmetry": "B1", "area_percent_of_strongest": null, "kinetic_energy_and_motion": "As 47%, Zn 39%; stretches Zn–As"}, {"frequency_cm-1": 169, "symmetry": "B2", "area_percent_of_strongest": null, "kinetic_energy_and_motion": "Sr 48%, As 26%, Zn 22%"}, {"frequency_cm-1": 177, "symmetry": "B2", "area_percent_of_strongest": null, "kinetic_energy_and_motion": "As 50%, Sr 48%"}, {"frequency_cm-1": 182, "symmetry": "A1", "area_percent_of_strongest": null, "kinetic_energy_and_motion": "As 50%, Sr 25%, Zn 24%"}], "optical_modes_by_where_symmetry_allows_them": {"Raman": "5A2", "Raman and infrared": "9A1 + 4B1 + 9B2"}, "mean_electronic_permittivity": 10.14}, "ground_state": {"method": "r²SCAN+rVV10", "program": "dft", "energy_above_hull_meV_per_atom": 23, "magnetic_order": "none"}, "notes_on_the_results": {"notes": ["In r²SCAN+rVV10 the least direct gap is only 0.48 eV, under our limit of 0.7 eV, below which a response of third order depends strongly on the gap, and may not be converged. So the lines' areas are unsettled, and nothing that rests on them counts as a value.", "By the unsettled areas, the line of largest area, at 54 cm⁻¹ and of symmetry A1, has an efficiency of 2669 × 10⁻⁹ per cm and steradian, and 19% of the area of all the transverse lines. Together, they have 14222 × 10⁻⁹ per cm and steradian.", "The line at 123 cm⁻¹ is 92% as strong as the strongest, so a small error could make them change places.", "In the vibration at 54 cm⁻¹, with the largest move of an atom taken as 0.1 Å, the first-order changes of length include +0.02 to +0.04 Å for Zn–Sb (2.87 to 2.90 Å long, and changing most at 2.90) and 0.00 to +0.03 Å for Sr–Sb (3.26 to 3.36 Å long, and changing most at 3.26).", "For the three strongest lines by the unsettled areas, the sites with at least 15% of the kinetic energy are: Sb (40%) and Sr2 (32%) in the A1 line at 54 cm⁻¹; Sb (57%) and As (18%) in the A1 line at 123 cm⁻¹; Sr1 (43%), Sr2 (25%) and Zn (20%) in the A1 line at 98 cm⁻¹. An element's sites are numbered in the structure's order.", "With a least direct gap of only 0.48 eV in r²SCAN+rVV10, the Raman strengths are rough, and in our test a gap of 1.2 eV gave ZnO the wrong strongest line. They grow fast as a gap narrows, so any error in the gap shows in them, and a laser of 2.33 eV that is near the real gap, or above it, gives other strengths, by resonance.", "Polar modes are given at their transverse frequencies, with only the Raman area that is scattered within about 15 cm⁻¹ of those. Their longitudinal and oblique waves scatter at other frequencies, up to 199 cm⁻¹, and are left out of the lines, the total and the shares.", "The remaining notes are on the crystal's structure and ground state.", "In r²SCAN+rVV10, a gap as narrow as this crystal's is often half the real one, or less."]}, "run_times": {"this_property": ["r²SCAN+rVV10 finite-difference Γ-point phonons with their ground state (10 atoms, 160 k-points): 6.2 min on 16 vCPUs (Intel Xeon).", "r²SCAN DFPT permittivity and Born charges with their ground state (10 atoms, 160 k-points, further k-points of its own for the field's response): 45 s on 16 vCPUs (AMD EPYC).", "r²SCAN DFPT Raman tensors and χ⁽²⁾ with their ground state (10 atoms, 75 k-points, 726-point k-mesh for the density and further k-points of its own for the field's response): 23 min on 16 vCPUs (Intel Xeon).", "Together these used 8.0 vCPU-hours."]}}